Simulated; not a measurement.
{"material": "amorphous Si₀.₇Mg₀.₃O₁.₇ on SiGe", "family": "amorphous insulators on silicon, germanium and other cubic channels", "design": {"channel": "SiGe", "host": "Si", "guest": "Mg", "share": 0.3, "nitrogen": 0}, "what": "one periodic stack of amorphous Si₀.₇Mg₀.₃O₁.₇ and SiGe(001), with two interfaces", "formula": "Mg15Ge44O101Si79", "method": "A stack is periodic, with two abrupt interfaces on SiGe(001), and has no native oxide, interlayer, hydrogen or fixed charge. The insulator has just enough extra anions to take the electrons of the faces' cut bonds. The channel is an unstrained, ordered cell of eight atoms, and not a random alloy. The insulator was melted and quenched between the faces by the learned potential PET-MAD, with every mass set to 25 u, under restraints that keep the channel whole, its back bonds free of anions, the anions apart and the film unpolarised. Then r²SCAN relaxed it for up to about eight steps at one k-point, with the channel's inner planes held, and lined up the two sides by the potentials at their atoms. The insulator's edges are medians over 6 cells of the glass alone, which PET-MAD quenched and r²SCAN relaxed. They are from PBE0 with 1/ε∞ of exact exchange, in one snapshot of PET-MAD's zero-point and 300 K vibrations. The channel's edges are HSE06's at r²SCAN's lattice, with the valence edge raised as spin–orbit coupling raises r²SCAN's. The code is our DFT code, but for the channel's lattice and spin–orbit shift and the glass's ε∞, which are VASP's.", "check_against_measurements": {"summary": "This method failed its check, against internal photoemission from one group on 12 channels and photoemission from seven groups on silicon. Between channels, a change in the insulator's conduction edge over the channel's valence edge was 0.68 eV off (root mean square), where 0.5 was allowed and predicting no change gives 0.70. A change of insulator was 0.69 eV off for electrons, against 0.64, and 0.87 for holes, against 0.92. Without silica, both were about twice as far off as predicting no change. Against internal photoemission, the conduction edges of insulators other than silica lay 0.5 eV too low on silicon, on average, and 0.5 eV too high on germanium. Barriers for holes were 0.7 eV too high on average, and Al₂O₃'s and HfO₂'s on silicon 0.9 to 2.3 eV too high. Nine of the alloy channels weren't compared, SiGe among them. The channel's gap, which the barrier for electrons subtracts, is unchecked, as are the density, the permittivity and the bonds.", "properties": {}}, "caveats": ["The potential feels no long-range field, and it sets where the ions near the interface end up, and so the interface's dipole. Melting eight pairs again in r²SCAN moved their mean barriers by up to 0.7 eV, and the standard errors leave that out.", "A stack has a gap if r²SCAN gives it over 0.3 eV at its one k-point. The others are averaged in, and the mean is unsound if they are the majority.", "By our own rule, a cell is partly crystallised if its cations' strongest Bragg peak is over half a perfect crystal's. Glassy ones have 0.15 to 0.4 of it, and some lie between.", "The hybrid's gaps of these glasses can miss those of real films by about 2 eV either way. Silica's is 9.9 eV against a measured 8.9 (Afanas'ev and Stesmans, 2000)."], "this_stack": {"electron_barrier_ev": 2.327, "hole_barrier_ev": 5.236, "r2scan_gap_at_one_k_point_ev": 0.377}, "mean_of_all_stacks": {"electron_barrier_ev": 2.66, "hole_barrier_ev": 4.903, "percent_with_a_gap": 100.0}, "partly_crystallised": false, "strongest_bragg_peak_of_the_cations": 0.209, "mean_atom_of_the_channel_faces": {"bonds_to_insulator_anions": 2.0, "bonds_to_insulator_cations": 0.0, "bonds_along_the_face": 0.125, "share_with_under_four_bonds": 0.0}, "largest_force_left_ev_angstrom": 0.078, "quench_ps": 13.8, "structure_from_learned_potential": {"lattice_angstrom": [[11.106, 0.0, 0.0], [0.0, 11.106, 0.0], [0.0, 0.0, 32.149]], "sites_fractional": [["Si", 0.9832, 0.9775, 0.4409], ["Ge", 0.2794, 0.2903, 0.4299], ["Si", 0.0542, 0.5109, 0.459], ["Ge", 0.2363, 0.7275, 0.4322], ["Si", 0.5104, 0.0171, 0.434], ["Ge", 0.7244, 0.221, 0.4314], ["Si", 0.4577, 0.4415, 0.4333], ["Ge", 0.7517, 0.7828, 0.436], ["Si", 0.1109, 0.3872, 0.3937], ["Ge", 0.3734, 0.127, 0.3898], ["Si", 0.1182, 0.8762, 0.3922], ["Ge", 0.3779, 0.6082, 0.3905], ["Si", 0.6117, 0.3639, 0.388], ["Ge", 0.8836, 0.1168, 0.3913], ["Si", 0.6122, 0.8801, 0.3881], ["Ge", 0.8783, 0.6166, 0.397], ["Si", 0.0013, 0.2513, 0.3484], ["Ge", 0.2436, 0.9988, 0.3477], ["Si", 0.9979, 0.7463, 0.3486], ["Ge", 0.2402, 0.4984, 0.3462], ["Si", 0.4976, 0.2435, 0.3442], ["Ge", 0.7478, 0.0007, 0.3462], ["Si", 0.4988, 0.7439, 0.3472], ["Ge", 0.7445, 0.5009, 0.349], ["Si", 0.1223, 0.125, 0.3023], ["Ge", 0.3778, 0.375, 0.3023], ["Si", 0.1223, 0.625, 0.3023], ["Ge", 0.3778, 0.875, 0.3023], ["Si", 0.6223, 0.125, 0.3023], ["Ge", 0.8778, 0.375, 0.3023], ["Si", 0.6223, 0.625, 0.3023], ["Ge", 0.8778, 0.875, 0.3023], ["Si", 0.0027, 0.0, 0.2591], ["Ge", 0.2472, 0.25, 0.2591], ["Si", 0.0027, 0.5, 0.2591], ["Ge", 0.2472, 0.75, 0.2591], ["Si", 0.5027, 0.0, 0.2591], ["Ge", 0.7472, 0.25, 0.2591], ["Si", 0.5027, 0.5, 0.2591], ["Ge", 0.7472, 0.75, 0.2591], ["Si", 0.1223, 0.375, 0.2159], ["Ge", 0.3778, 0.125, 0.2159], ["Si", 0.1223, 0.875, 0.2159], ["Ge", 0.3778, 0.625, 0.2159], ["Si", 0.6223, 0.375, 0.2159], ["Ge", 0.8778, 0.125, 0.2159], ["Si", 0.6223, 0.875, 0.2159], ["Ge", 0.8778, 0.625, 0.2159], ["Si", 0.0027, 0.25, 0.1727], ["Ge", 0.2472, 0.0, 0.1727], ["Si", 0.0027, 0.75, 0.1727], ["Ge", 0.2472, 0.5, 0.1727], ["Si", 0.5027, 0.25, 0.1727], ["Ge", 0.7472, 0.0, 0.1727], ["Si", 0.5027, 0.75, 0.1727], ["Ge", 0.7472, 0.5, 0.1727], ["Si", 0.1223, 0.125, 0.1295], ["Ge", 0.3778, 0.375, 0.1295], ["Si", 0.1223, 0.625, 0.1295], ["Ge", 0.3778, 0.875, 0.1295], ["Si", 0.6223, 0.125, 0.1295], ["Ge", 0.8778, 0.375, 0.1295], ["Si", 0.6223, 0.625, 0.1295], ["Ge", 0.8778, 0.875, 0.1295], ["Si", 0.0023, 0.003, 0.0889], ["Ge", 0.2496, 0.2498, 0.0874], ["Si", 0.0011, 0.504, 0.0853], ["Ge", 0.2471, 0.7528, 0.086], ["Si", 0.5004, 0.0034, 0.0847], ["Ge", 0.7428, 0.2576, 0.0862], ["Si", 0.5129, 0.4948, 0.0886], ["Ge", 0.7472, 0.749, 0.0861], ["Si", 0.1293, 0.3791, 0.0456], ["Ge", 0.3809, 0.1363, 0.041], ["Si", 0.1157, 0.8804, 0.045], ["Ge", 0.4018, 0.6374, 0.0506], ["Si", 0.6061, 0.3636, 0.0409], ["Ge", 0.8883, 0.14, 0.0486], ["Si", 0.6214, 0.8752, 0.0434], ["Ge", 0.8797, 0.6307, 0.0402], ["Si", 0.0212, 0.2465, 0.0032], ["Ge", 0.218, 0.0315, 0.0054], ["Si", 0.9772, 0.788, 1.0], ["Ge", 0.2893, 0.4932, 0.0139], ["Si", 0.4367, 0.2625, 0.9823], ["Ge", 0.7738, 0.9945, 0.0113], ["Si", 0.5242, 0.7344, 0.999], ["Ge", 0.7189, 0.5187, 0.0027], ["O", 0.9857, 0.5403, 0.9275], ["O", 0.1904, 0.4272, 0.652], ["Si", 0.9899, 0.0573, 0.7509], ["O", 0.1079, 0.14, 0.9851], ["Si", 0.4025, 0.5454, 0.779], ["O", 0.4685, 0.0103, 0.6781], ["O", 0.5426, 0.1545, 0.6244], ["Si", 0.3476, 0.2621, 0.5704], ["O", 0.834, 0.4921, 0.6523], ["O", 0.0363, 0.5788, 0.6417], ["O", 0.3792, 0.9102, 0.8911], ["O", 0.2389, 0.335, 0.5502], ["Si", 0.1781, 0.6257, 0.7355], ["O", 0.7835, 0.6101, 0.7454], ["O", 0.8053, 0.5798, 0.8599], ["O", 0.5986, 0.4545, 0.8758], ["O", 0.6215, 0.7536, 0.8866], ["O", 0.9389, 0.5535, 0.5703], ["Si", 0.271, 0.0204, 0.5681], ["O", 0.5036, 0.483, 0.7504], ["Si", 0.6508, 0.8222, 0.8455], ["O", 0.2094, 0.7566, 0.7571], ["O", 0.4783, 0.7397, 0.618], ["O", 0.8358, 0.2486, 0.6644], ["O", 0.3864, 0.323, 0.8784], ["O", 0.7519, 0.353, 0.7918], ["Si", 0.7493, 0.3701, 0.6586], ["Mg", 0.4937, 0.4254, 0.6919], ["O", 0.8895, 0.7658, 0.6767], ["Si", 0.8484, 0.8882, 0.696], ["O", 0.8716, 0.8832, 0.9894], ["Si", 0.9544, 0.22, 0.6298], ["O", 0.9945, 0.0038, 0.7963], ["O", 0.5477, 0.9228, 0.8319], ["O", 0.8573, 0.702, 0.5199], ["O", 0.9684, 0.2771, 0.8113], ["O", 0.9796, 0.7332, 0.8751], ["Mg", 0.09, 0.4266, 0.7867], ["O", 0.1817, 0.219, 0.8791], ["Si", 0.4181, 0.6039, 0.6111], ["Mg", 0.0042, 0.2249, 0.8692], ["O", 0.2189, 0.2268, 0.4772], ["O", 0.7788, 0.2764, 0.4761], ["O", 0.3217, 0.7536, 0.478], ["Mg", 0.3002, 0.2239, 0.8315], ["O", 0.6692, 0.377, 0.7006], ["Si", 0.9, 0.4223, 0.9332], ["O", 0.7704, 0.4812, 0.9491], ["O", 0.7495, 0.4696, 0.5358], ["Mg", 0.5802, 0.0891, 0.8053], ["O", 0.0375, 0.7539, 0.9555], ["O", 0.8645, 0.1568, 0.7498], ["O", 0.0244, 0.5324, 0.8283], ["Si", 0.4566, 0.0223, 0.7271], ["Mg", 0.9183, 0.6109, 0.6973], ["O", 0.2669, 0.6207, 0.6088], ["Si", 0.2368, 0.1991, 0.742], ["O", 0.1827, 0.6473, 0.9], ["O", 0.4238, 0.8885, 0.7445], ["O", 0.3139, 0.2511, 0.6204], ["Si", 0.6012, 0.2506, 0.5914], ["Si", 0.2655, 0.5523, 0.9249], ["O", 0.472, 0.5585, 0.5691], ["O", 0.6196, 0.6359, 0.978], ["O", 0.2269, 0.2882, 0.7822], ["Si", 0.8608, 0.5591, 0.5267], ["O", 0.272, 0.9198, 0.5319], ["O", 0.733, 0.076, 0.9661], ["O", 0.1409, 0.4395, 0.4906], ["O", 0.2735, 0.2695, 0.6997], ["O", 0.3277, 0.2192, 0.9493], ["O", 0.2515, 0.5932, 0.9725], ["Mg", 0.7594, 0.4135, 0.8516], ["O", 0.673, 0.7437, 0.8039], ["Si", 0.1856, 0.57, 0.6454], ["Si", 0.4003, 0.9191, 0.9405], ["O", 0.6137, 0.109, 0.4491], ["Si", 0.6157, 0.1092, 0.9401], ["Si", 0.9436, 0.495, 0.6148], ["Mg", 0.9499, 0.8918, 0.8373], ["Mg", 0.8331, 0.2944, 0.5299], ["Mg", 0.5693, 0.477, 0.5318], ["O", 0.4764, 0.8223, 0.5388], ["O", 0.0487, 0.5616, 0.7395], ["O", 0.9017, 0.7368, 0.8032], ["Mg", 0.761, 0.0238, 0.5937], ["O", 0.1101, 0.6432, 0.4517], ["O", 0.753, 0.1428, 0.8219], ["O", 0.2644, 0.5279, 0.7615], ["O", 0.9139, 0.1127, 0.6015], ["O", 0.4885, 0.3137, 0.5664], ["O", 0.6854, 0.8123, 0.486], ["O", 0.9544, 0.3313, 0.9685], ["Mg", 0.6824, 0.4694, 0.7523], ["O", 0.8803, 0.3442, 0.8917], ["O", 0.3511, 0.9826, 0.6101], ["O", 0.9575, 0.3521, 0.6069], ["O", 0.9165, 0.0737, 0.879], ["O", 0.7815, 0.856, 0.7425], ["O", 0.0283, 0.0227, 0.4839], ["O", 0.4202, 0.6888, 0.7853], ["Mg", 0.6725, 0.5998, 0.9069], ["Si", 0.406, 0.9541, 0.8448], ["O", 0.1394, 0.0584, 0.5782], ["Si", 0.8414, 0.2369, 0.7923], ["O", 0.7647, 0.9826, 0.6709], ["O", 0.506, 0.4711, 0.4778], ["O", 0.6547, 0.3586, 0.6213], ["Si", 0.7831, 0.736, 0.7703], ["O", 0.4408, 0.9578, 0.4729], ["O", 0.2168, 0.6423, 0.6879], ["Si", 0.3782, 0.8619, 0.5046], ["Si", 0.7662, 0.8127, 0.5292], ["O", 0.2097, 0.416, 0.923], ["O", 0.5093, 0.0135, 0.9484], ["O", 0.6814, 0.759, 0.5676], ["O", 0.4437, 0.7938, 0.962], ["Si", 0.2115, 0.2859, 0.6535], ["O", 0.9286, 0.5091, 0.4852], ["O", 0.7093, 0.1933, 0.5661], ["O", 0.3599, 0.1295, 0.5514], ["O", 0.0156, 0.2536, 0.5271], ["O", 0.3998, 0.5473, 0.9049], ["O", 0.437, 0.5259, 0.6527], ["O", 0.0837, 0.2146, 0.6538], ["O", 0.405, 0.4044, 0.9882], ["O", 0.1082, 0.1342, 0.7386], ["O", 0.768, 0.9188, 0.8517], ["O", 0.6633, 0.1064, 0.8918], ["O", 0.4168, 0.0965, 0.8347], ["Si", 0.2708, 0.2896, 0.9102], ["Si", 0.4558, 0.4543, 0.8707], ["O", 0.4074, 0.4836, 0.8246], ["O", 0.3486, 0.1052, 0.7474], ["O", 0.8253, 0.9354, 0.5461], ["Mg", 0.001, 0.0632, 0.5423], ["Si", 0.0458, 0.6685, 0.9154], ["Si", 0.4799, 0.0206, 0.6279], ["Si", 0.7811, 0.0629, 0.8653], ["Si", 0.1438, 0.3057, 0.5116], ["Mg", 0.7334, 0.121, 0.7047], ["O", 0.9639, 0.9695, 0.7128], ["O", 0.3116, 0.8839, 0.8155], ["O", 0.274, 0.96, 0.9599], ["O", 0.8777, 0.8784, 0.4435], ["Si", 0.339, 0.806, 0.7736], ["O", 0.5825, 0.0814, 0.745], ["O", 0.5594, 0.2384, 0.9543], ["Si", 0.5502, 0.8063, 0.5812], ["Si", 0.9279, 0.6305, 0.8393], ["O", 0.5833, 0.9406, 0.6035]]}, "structure_after_r2scan": {"lattice_angstrom": [[11.106, 0.0, 0.0], [0.0, 11.106, 0.0], [0.0, 0.0, 32.149]], "sites_fractional": [["Si", 0.9857, 0.9808, 0.436], ["Ge", 0.2846, 0.2936, 0.428], ["Si", 0.0619, 0.5083, 0.4559], ["Ge", 0.2392, 0.7287, 0.4291], ["Si", 0.5147, 0.0166, 0.4301], ["Ge", 0.7244, 0.2244, 0.4291], ["Si", 0.4579, 0.4437, 0.4308], ["Ge", 0.7549, 0.7872, 0.432], ["Si", 0.1124, 0.3847, 0.3918], ["Ge", 0.3729, 0.127, 0.388], ["Si", 0.1226, 0.8774, 0.3914], ["Ge", 0.3791, 0.6093, 0.3894], ["Si", 0.6098, 0.3635, 0.3875], ["Ge", 0.8824, 0.1216, 0.3908], ["Si", 0.614, 0.8794, 0.3841], ["Ge", 0.8661, 0.6269, 0.3908], ["Si", 0.0006, 0.2511, 0.3475], ["Ge", 0.2448, 0.9979, 0.3462], ["Si", 0.0023, 0.7486, 0.3478], ["Ge", 0.2413, 0.4982, 0.3453], ["Si", 0.498, 0.2438, 0.3432], ["Ge", 0.7513, 0.0027, 0.3452], ["Si", 0.4978, 0.7425, 0.3458], ["Ge", 0.7413, 0.495, 0.3475], ["Si", 0.1223, 0.125, 0.3023], ["Ge", 0.3778, 0.375, 0.3023], ["Si", 0.1223, 0.625, 0.3023], ["Ge", 0.3778, 0.875, 0.3023], ["Si", 0.6223, 0.125, 0.3023], ["Ge", 0.8778, 0.375, 0.3023], ["Si", 0.6223, 0.625, 0.3023], ["Ge", 0.8778, 0.875, 0.3023], ["Si", 0.0027, 0.0, 0.2591], ["Ge", 0.2472, 0.25, 0.2591], ["Si", 0.0027, 0.5, 0.2591], ["Ge", 0.2472, 0.75, 0.2591], ["Si", 0.5027, 0.0, 0.2591], ["Ge", 0.7472, 0.25, 0.2591], ["Si", 0.5027, 0.5, 0.2591], ["Ge", 0.7472, 0.75, 0.2591], ["Si", 0.1223, 0.375, 0.2159], ["Ge", 0.3778, 0.125, 0.2159], ["Si", 0.1223, 0.875, 0.2159], ["Ge", 0.3778, 0.625, 0.2159], ["Si", 0.6223, 0.375, 0.2159], ["Ge", 0.8778, 0.125, 0.2159], ["Si", 0.6223, 0.875, 0.2159], ["Ge", 0.8778, 0.625, 0.2159], ["Si", 0.0027, 0.25, 0.1727], ["Ge", 0.2472, 0.0, 0.1727], ["Si", 0.0027, 0.75, 0.1727], ["Ge", 0.2472, 0.5, 0.1727], ["Si", 0.5027, 0.25, 0.1727], ["Ge", 0.7472, 0.0, 0.1727], ["Si", 0.5027, 0.75, 0.1727], ["Ge", 0.7472, 0.5, 0.1727], ["Si", 0.1223, 0.125, 0.1295], ["Ge", 0.3778, 0.375, 0.1295], ["Si", 0.1223, 0.625, 0.1295], ["Ge", 0.3778, 0.875, 0.1295], ["Si", 0.6223, 0.125, 0.1295], ["Ge", 0.8778, 0.375, 0.1295], ["Si", 0.6223, 0.625, 0.1295], ["Ge", 0.8778, 0.875, 0.1295], ["Si", 0.0031, 0.0006, 0.0883], ["Ge", 0.2524, 0.247, 0.0869], ["Si", 0.0027, 0.5014, 0.0849], ["Ge", 0.2482, 0.7507, 0.0857], ["Si", 0.5019, 0.0007, 0.0837], ["Ge", 0.7442, 0.2558, 0.0861], ["Si", 0.5132, 0.4938, 0.088], ["Ge", 0.7492, 0.7459, 0.0855], ["Si", 0.1295, 0.3733, 0.0445], ["Ge", 0.3803, 0.1312, 0.0386], ["Si", 0.1142, 0.8743, 0.0436], ["Ge", 0.398, 0.6305, 0.0482], ["Si", 0.6037, 0.3567, 0.0399], ["Ge", 0.8862, 0.134, 0.047], ["Si", 0.6215, 0.8689, 0.0415], ["Ge", 0.8801, 0.6248, 0.0384], ["Si", 0.0234, 0.2374, 0.0024], ["Ge", 0.217, 0.0231, 0.0037], ["Si", 0.9759, 0.7818, 0.9984], ["Ge", 0.2892, 0.4838, 0.0107], ["Si", 0.4354, 0.2533, 0.9795], ["Ge", 0.7755, 0.9855, 0.009], ["Si", 0.5237, 0.7248, 0.9971], ["Ge", 0.7182, 0.5098, 0.0026], ["O", 0.9834, 0.5279, 0.9254], ["O", 0.1966, 0.4193, 0.6391], ["Si", 0.9866, 0.0448, 0.7484], ["O", 0.109, 0.1329, 0.9822], ["Si", 0.4106, 0.5327, 0.7749], ["O", 0.4705, 0.0004, 0.6738], ["O", 0.5489, 0.1514, 0.6218], ["Si", 0.353, 0.2603, 0.5684], ["O", 0.8429, 0.4857, 0.649], ["O", 0.0439, 0.575, 0.6382], ["O", 0.3781, 0.9002, 0.8893], ["O", 0.2439, 0.3348, 0.5491], ["Si", 0.1841, 0.6053, 0.7329], ["O", 0.7888, 0.5958, 0.7434], ["O", 0.8031, 0.5646, 0.8568], ["O", 0.5984, 0.4362, 0.8759], ["O", 0.618, 0.7328, 0.884], ["O", 0.9458, 0.5539, 0.5668], ["Si", 0.2792, 0.0232, 0.5628], ["O", 0.5105, 0.4768, 0.7442], ["Si", 0.6485, 0.8027, 0.8434], ["O", 0.2102, 0.7388, 0.7532], ["O", 0.4844, 0.7416, 0.6146], ["O", 0.8438, 0.2414, 0.6588], ["O", 0.3827, 0.3087, 0.8729], ["O", 0.7478, 0.3347, 0.7912], ["Si", 0.7597, 0.3633, 0.6558], ["Mg", 0.5147, 0.4323, 0.6853], ["O", 0.8879, 0.7534, 0.6745], ["Si", 0.8466, 0.8751, 0.6946], ["O", 0.8725, 0.8768, 0.9847], ["Si", 0.9577, 0.2166, 0.6235], ["O", 0.9951, 0.9888, 0.7933], ["O", 0.5453, 0.9034, 0.8291], ["O", 0.8649, 0.7029, 0.5155], ["O", 0.964, 0.2583, 0.8105], ["O", 0.9766, 0.719, 0.8735], ["Mg", 0.0855, 0.4093, 0.7848], ["O", 0.1803, 0.2014, 0.876], ["Si", 0.4224, 0.6072, 0.6062], ["Mg", 0.0014, 0.2088, 0.8693], ["O", 0.2258, 0.2302, 0.4754], ["O", 0.7756, 0.2835, 0.4738], ["O", 0.3235, 0.7491, 0.4756], ["Mg", 0.2948, 0.2047, 0.8281], ["O", 0.6824, 0.3692, 0.6983], ["Si", 0.8986, 0.4098, 0.9325], ["O", 0.7694, 0.4684, 0.9481], ["O", 0.7553, 0.4735, 0.5323], ["Mg", 0.5773, 0.0696, 0.8026], ["O", 0.0369, 0.7428, 0.9539], ["O", 0.8592, 0.1424, 0.7478], ["O", 0.0228, 0.5193, 0.825], ["Si", 0.4503, 0.0121, 0.7228], ["Mg", 0.9214, 0.6001, 0.6958], ["O", 0.2719, 0.6262, 0.6055], ["Si", 0.2288, 0.1922, 0.7375], ["O", 0.1784, 0.6343, 0.8965], ["O", 0.4146, 0.8801, 0.7407], ["O", 0.3208, 0.2377, 0.6181], ["Si", 0.6039, 0.2518, 0.5895], ["Si", 0.2623, 0.538, 0.9206], ["O", 0.4754, 0.569, 0.563], ["O", 0.6194, 0.626, 0.9759], ["O", 0.2221, 0.2744, 0.7794], ["Si", 0.8683, 0.5603, 0.5231], ["O", 0.2764, 0.9231, 0.5266], ["O", 0.7346, 0.068, 0.9635], ["O", 0.1501, 0.4439, 0.4888], ["O", 0.2582, 0.2725, 0.6967], ["O", 0.329, 0.2062, 0.9451], ["O", 0.25, 0.5792, 0.9679], ["Mg", 0.7582, 0.3978, 0.8514], ["O", 0.6722, 0.7263, 0.8013], ["Si", 0.1931, 0.5633, 0.6406], ["Si", 0.3998, 0.9077, 0.9392], ["O", 0.6176, 0.1074, 0.4456], ["Si", 0.6147, 0.0971, 0.9386], ["Si", 0.9507, 0.4928, 0.6111], ["Mg", 0.9499, 0.88, 0.8362], ["Mg", 0.8372, 0.2975, 0.5267], ["Mg", 0.5755, 0.4813, 0.5282], ["O", 0.4816, 0.8249, 0.5347], ["O", 0.0542, 0.5414, 0.7356], ["O", 0.9025, 0.7235, 0.8016], ["Mg", 0.7614, 0.0288, 0.5848], ["O", 0.1109, 0.6409, 0.4451], ["O", 0.7491, 0.1215, 0.8195], ["O", 0.2715, 0.5114, 0.7593], ["O", 0.9166, 0.1122, 0.5937], ["O", 0.4914, 0.3176, 0.5655], ["O", 0.688, 0.8057, 0.4817], ["O", 0.9566, 0.3195, 0.9667], ["Mg", 0.6873, 0.4555, 0.7518], ["O", 0.8796, 0.3309, 0.8908], ["O", 0.3579, 0.9814, 0.6044], ["O", 0.9605, 0.3501, 0.6012], ["O", 0.914, 0.0545, 0.8757], ["O", 0.7819, 0.8411, 0.7411], ["O", 0.0308, 0.0262, 0.4792], ["O", 0.4244, 0.6769, 0.7799], ["Mg", 0.6686, 0.5833, 0.9078], ["Si", 0.4043, 0.9361, 0.8424], ["O", 0.149, 0.0672, 0.5722], ["Si", 0.8371, 0.2184, 0.7916], ["O", 0.7612, 0.9701, 0.6707], ["O", 0.5079, 0.47, 0.4754], ["O", 0.6593, 0.3579, 0.6198], ["Si", 0.7848, 0.721, 0.7689], ["O", 0.4429, 0.952, 0.4673], ["O", 0.2275, 0.6186, 0.6856], ["Si", 0.3819, 0.8598, 0.5006], ["Si", 0.7696, 0.81, 0.5247], ["O", 0.207, 0.4018, 0.9172], ["O", 0.5105, 0.9996, 0.947], ["O", 0.6858, 0.7559, 0.563], ["O", 0.4443, 0.7807, 0.959], ["Si", 0.2133, 0.2802, 0.6484], ["O", 0.9347, 0.5092, 0.4812], ["O", 0.7094, 0.1974, 0.5623], ["O", 0.3702, 0.1316, 0.5466], ["O", 0.0204, 0.2583, 0.5227], ["O", 0.3941, 0.5346, 0.8986], ["O", 0.4438, 0.5217, 0.6455], ["O", 0.0863, 0.2081, 0.647], ["O", 0.3998, 0.3953, 0.9821], ["O", 0.0999, 0.1273, 0.7344], ["O", 0.7647, 0.9001, 0.8495], ["O", 0.6598, 0.0892, 0.8896], ["O", 0.4118, 0.0769, 0.8291], ["Si", 0.27, 0.2748, 0.9065], ["Si", 0.4571, 0.4382, 0.8673], ["O", 0.4277, 0.4673, 0.8192], ["O", 0.3409, 0.0982, 0.7393], ["O", 0.8248, 0.9357, 0.5392], ["Mg", 0.01, 0.0686, 0.5369], ["Si", 0.0438, 0.6564, 0.9142], ["Si", 0.4854, 0.0171, 0.624], ["Si", 0.7768, 0.0436, 0.8636], ["Si", 0.151, 0.3094, 0.5097], ["Mg", 0.7251, 0.1046, 0.7045], ["O", 0.963, 0.9564, 0.7103], ["O", 0.3107, 0.8625, 0.8135], ["O", 0.2736, 0.9498, 0.958], ["O", 0.8811, 0.8794, 0.4387], ["Si", 0.3377, 0.7911, 0.7703], ["O", 0.5751, 0.07, 0.7421], ["O", 0.5576, 0.2267, 0.9511], ["Si", 0.5555, 0.8052, 0.5769], ["Si", 0.9268, 0.6164, 0.8378], ["O", 0.5895, 0.9407, 0.5984]]}, "definitions": "The barrier for holes is the channel's valence edge less the insulator's, and that for electrons is the insulator's conduction edge less the channel's. By our own rule, the glass's valence edge passes over one filled level for every 20 anions, which in oxides usually puts it 0.2 to 0.7 eV under the highest, and with nitrogen can put it further. Its conduction edge passes over up to as many empty levels that are spread over fewer than ten atoms.", "run_times": ["r²SCAN and HSE06 on the channel's crystal in our DFT code (8 atoms): 40 s on 16 vCPUs (AMD EPYC).", "melt, quench and vibrations of the glass with PET-MAD, 6 runs (119 atoms): 2,478 to 2,575 s each on 4 vCPUs (AMD EPYC).", "r²SCAN relaxation of the glass in our DFT code, 6 runs (119 atoms): 84 to 289 s each on 16 vCPUs (AMD EPYC).", "levels of the glass in our DFT code, once with HSE06 and twice with dielectric-dependent PBE0, 6 runs (119 atoms): 257 to 471 s each on 16 vCPUs (AMD EPYC, Intel Xeon).", "melt and quench of the insulator on the channel with PET-MAD, 10 runs (239 atoms): 712 to 1,628 s each on 16 vCPUs (AMD EPYC, Intel Xeon).", "r²SCAN relaxation of the stack in our DFT code, 10 runs (239 atoms): 138 to 617 s each on 16 vCPUs (AMD EPYC, Intel Xeon)."]}